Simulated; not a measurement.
{"formula": "Fe6Zn2Al", "space_group": "C2/m", "property": "relaxed structure and formation energy", "method": {"name": "r²SCAN", "program": "dft", "known_error": "On magnetic metals in our tests, it missed measured formation enthalpies by 0.08 eV per atom and volumes by 2% on average. Its competing phases and elements may have used any of our builds. Put on one zero, their energies agreed within 0.13 meV per atom in nine of ten, but about one magnetic run in fifty ended in another state."}, "notes": ["A learned potential took the relaxation's first steps, and DFT finished it. No distortion of lower symmetry was looked for, except any that an order of spins or orbitals brings, so the crystal may be unstable against one.", "The hull is built from a list of measured and predicted phases of these elements, in the same method. Most of those were relaxed by a learned potential and then loosely by DFT, which in a few left the potential's cell as it was.", "In our tests the cohesive energies of 22 transition metals missed by 0.4 eV per atom on average, and a compound carries its elements' errors in proportion.", "The states at the Fermi level are averaged over about 0.1 eV.", "A label such as Fe1 counts that element's sites, in the structure's order.", "The formation energy is relative to ferromagnetic bcc Fe, hcp Zn and fcc Al.", "Our list of phases has no other structure of this formula, so none was compared.", "r²SCAN puts the magnetic metals Cr, Fe and Co too low in energy beside many of their compounds, so one that has been made can seem unstable, most of all where that element is among its competing phases. In our tests, the formation energies of CoSb, Co₂P, Zr₂Co, HfCo₂, FeGe, FeSi and Cr₃Si lay about 0.1 to 0.2 eV per atom above measured ones, but those of Pt's alloys with Cr or Fe (CrPt₃, FePt, FePt₃ and Fe₃Pt) lay about as far below.", "r²SCAN can give a metal moments that are too large, or that the real one lacks, and can choose the wrong order."], "structure": {"cell": {"a": 4.473, "b": 13.023, "c": 4.306, "beta": 117.37}, "sites": [["Fe", "4i", 0.3525, 0, 0.1752], ["Fe", "8j", 0.1586, 0.3325, 0.3336], ["Zn", "4g", 0, 0.1627, 0], ["Al", "2c", 0, 0, 0.5]], "relaxed_in": "r²SCAN", "before_relaxation": {"source": "a calculated one from the Alexandria database", "space_group": "C2/m", "cell": {"a": 4.466, "b": 13.009, "c": 4.32, "beta": 117.33}, "sites": [["Fe", "4i", 0.3533, 0, 0.1748], ["Fe", "8j", 0.1578, 0.3334, 0.3351], ["Zn", "4g", 0, 0.164, 0], ["Al", "2c", 0, 0, 0.5]]}}, "values": {"formation_energy_eV_per_atom": -0.002, "energy_above_hull_meV_per_atom": 99, "cohesive_energy_eV_per_atom": 3.84, "band_gap_eV": 0.0, "states_at_fermi_level_per_eV_per_atom": 0.52, "unenhanced_sommerfeld_coefficient_mJ_per_K2_per_mol_of_atoms": 1.23, "density_g_per_cm3": 7.35, "volume_Å3_per_atom": 12.38, "magnetic_order": "ferromagnetic", "kind_of_order_is_decided_in_this_method": true, "net_moment_μB_per_formula_unit": 14.97, "dimensions_of_bonding": 3, "is_polar": false, "nearest_neighbours_Å": {"Fe–Fe": 2.42, "Fe–Zn": 2.53, "Fe–Al": 2.54}, "neighbours": {"Fe1": "5 Fe (4 at 2.42 to 2.50 and 1 at 2.80 Å), 2 Zn at 2.54 Å and 3 Al (1 at 2.54, 1 at 2.57 and 1 at 2.59 Å)", "Fe2": "5 Fe at 2.44 to 2.71 Å, 4 Zn at 2.53 to 2.62 Å and 1 Al at 2.57 Å", "Zn": "10 Fe at 2.53 to 2.62 Å and 2 Al at 3.02 Å", "Al": "10 Fe (2 at 2.54, 6 at 2.57 and 2 at 2.59 Å) and 4 Zn at 3.02 Å"}, "shortest_distances_of_other_pairs_Å": {"Zn–Zn": 3.19}, "lowest_mixture_of_other_formulas": [{"formula": "Fe5Al", "space_group": "C2/m", "share_of_atoms": 0.667, "formation_energy_eV_per_atom": -0.138, "structure_is_by_analogy": true}, {"formula": "Fe4Zn9", "space_group": "I-43m", "share_of_atoms": 0.321, "formation_energy_eV_per_atom": -0.031, "structure_is_from": "the Materials Project"}, {"formula": "Fe", "share_of_atoms": 0.012}], "energy_above_that_mixture_meV_per_atom": 99}, "run_times": {"relaxation_and_ground_state": ["The learned potential PET-OMat, first guess at the structure, which DFT may not use (9 atoms): 10 s on 4 vCPUs (AMD EPYC).", "r²SCAN single point, 2 runs (9 atoms): 10 s (81 k-points, spin-polarised) and 12 s (405 k-points, light settings) on 4 vCPUs (AMD EPYC).", "r²SCAN single point, 24 runs (spin-polarised): from 10 s (9 atoms, 405 k-points, light settings) to 36 s (18 atoms, 420 k-points) on 16 vCPUs, summing to 6.9 min.", "r²SCAN relaxation, 5 runs (spin-polarised): from 15 s (9 atoms, 375 k-points, 2 steps) to 82 s (9 atoms, 375 k-points, 19 steps) on 16 vCPUs (AMD EPYC), summing to 3.3 min.", "r²SCAN single point with band energies, 2 runs (9 atoms, 864 k-points, bands at 299 k-points, spin-polarised): 27 to 42 s each on 16 vCPUs (AMD EPYC).", "Together these used 3.1 vCPU-hours."]}}